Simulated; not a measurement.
{"formula": "AcCoTcO6", "space_group": "P312", "property": "magnetic ground state among collinear orders", "method": {"name": "r²SCAN+U (U = 2.3 eV on Co)", "program": "dft", "known_error": "On oxides and halides with a U in our tests, it told rightly whether a magnet has a net moment or is an antiferromagnet in 158 of 184, missed measured ordered moments by 0.3 μB on average, and gave an order to 10 of 11 that really have none."}, "notes": ["The moments are spins alone, and a site's is that within a sphere whose radius is about 0.4 of its atom's shortest bond. That holds only a third to three quarters of a 4d or 5d ion's spin.", "The values with spin–orbit coupling rest on a further run, with no atom moved and the spins started along c. All the others leave it out."], "caution": "Some of these results are doubtful; see the notes after them.", "values": {"magnetic_order": "antiferromagnetic", "kind_of_order_is_decided_in_this_method": true, "net_moment_μB_per_formula_unit": 0.0, "site_moments_μB": {"Tc": [0.56, -0.56]}, "with_spin_orbit": {"sizes_of_spin_moments_μB": {"Tc": 0.55}}, "without_it_on_the_same_k_points": {"sizes_of_spin_moments_μB": {"Tc": 0.56}}, "list_of_orders": [{"order": "the ground state's order (spins opposed in 2/3 of the Tc–Tc pairs at 5.08 Å and all at 5.29 Å)", "energy_meV_per_magnetic_atom": -6.8}, {"order": "spins opposed in 2/3 of the Tc–Tc pairs at 5.08 Å and half at 5.29 Å", "energy_meV_per_magnetic_atom": -5.4}, {"order": "spins opposed in 2/3 of the Tc–Tc pairs at 5.08 Å and none at 5.29 Å", "energy_meV_per_magnetic_atom": -3.5}, {"order": "spins opposed in none of the Tc–Tc pairs at 5.08 Å and all at 5.29 Å", "energy_meV_per_magnetic_atom": -3.1}, {"order": "parallel spins", "energy_meV_per_magnetic_atom": 0}]}, "structure": {"cell": {"a": 5.083, "c": 5.288}, "sites": [["Co", "1a", 0, 0, 0], ["Ac", "1d", "1/3", "2/3", 0.5], ["Tc", "1e", "2/3", "1/3", 0], ["O", "6l", 0.3307, 0.0541, 0.7981]], "relaxed_in": "r²SCAN+U (U = 2.3 eV on Co)", "starting_structure": "a calculated one from the Alexandria database"}, "ground_state": {"method": "r²SCAN+U", "program": "dft", "energy_above_hull_meV_per_atom": 55}, "notes_on_the_results": {"notes": ["By their coarse meshes of k-points, the list's energies can be several meV off.", "Spins are opposed in 2/3 of the Tc–Tc pairs at 5.08 Å and in all at 5.29 Å. The spins form alternating (101) layers, 3.4 Å apart.", "This is the lowest state found from 11 collinear starts. The list's distances and energies, per Tc, are from rougher runs with fewer k-points, on the structure relaxed from parallel spins. With the full k-points, and relaxed only where that promised a gain, this state lies 6.8 meV per Tc below parallel spins. Relaxing this order promised next to no gain, so its structure is the one to which the parallel start relaxed. The list leaves out the state without moments, which lies at +306.", "A run that starts from free atoms' orbitals, with high parallel spins, ends instead in a metal with moments of 2.9 μB. That lies 117 meV per atom above the lowest state that a search of the orbitals finds, with both on a starting guess that a learned potential had relaxed and DFT hadn't.", "The crystal has moments on Tc, which has no U, and in our tests on such compounds the gap in r²SCAN+U was typically a third of HSE06's."]}}